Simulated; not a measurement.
{"material": "amorphous Ge₄₆Te₅₄", "family": "selector and phase-change alloys", "design": {"base": "Te", "second": "Ge", "second_percent": 46, "third": null, "third_percent": 0, "fourth": null, "fourth_percent": 0}, "nominal_atomic_percent": {"Ge": 46.0, "Te": 54.0}, "method": "One cell of this glass, which learned potentials quenched from the melt and DFT then relaxed. One cell's values scatter about the glass's. The melts were cooled under a load, which was chosen to bring six trial glasses near their measured densities. So fast a quench leaves more disorder than a real glass has, and the composition may really crystallise or unmix. VASP then calculated the cells in r²SCAN+rVV10 at one k-point, without spin. A cell counts as relaxed if no force is over 0.15 eV/Å. A learned potential proposes how the ions follow a strain or a field, and directions in which it slides are pinned. That can leave one cell's modulus a fifth too high. The moduli are Voigt's averages, an upper bound. Neighbours are counted within 0.4 Å of the sum of their covalent radii but not across four-membered rings, and their means are over the atoms. The mean bond length averages each kind of bond's median. The formation energy is from the elements' crystals and molecules, whose runs had their own cutoff and k-meshes, with no correction. The electrons' responses are plain r²SCAN's. The spectrum is of independent electrons on a finer mesh, with the empty bands raised by HSE06's shift. Tauc's line is fitted where α is 100,000 to 400,000 per cm. The index is at 1550 nm, from that spectrum alone. The index leaves out the defects' absorption, below the Tauc gap or under 0.25 eV in r²SCAN. A nearly gapless cell's index can be a fifth from the others'.", "check_against_measurements": {"summary": "Against measurements on chalcogenide films and glasses, this method's mean error, and its root-mean-square error in a change, were: density 3% low and 4% (32 cases, and 1 with no value); Young's modulus 14% low and 20% (32 cases); index 7% high and 11% (18 cases); dielectric constant κ 4% high and 24% (8 cases, and 2 with no value); Tauc gap 22% low and 29% (27 cases). Over amorphous materials of all sorts, they were 1% high and 2% for 50 bond lengths, and 1% high and 13% for 53 coordination numbers. Between like materials the Tauc gap did no better than predicting no change. There were too few cases to judge dielectric constant κ. No formation energy or thermal conductivity was compared.", "properties": {"density": {"bar": "met", "least_change_taken_as_resolved": "10%"}, "Young's modulus": {"bar": "missed, with an error in a change of 20%, against a bar of 13% and 44% for predicting no change", "least_change_taken_as_resolved": "22%"}, "refractive index": {"bar": "missed, with an error in a change of 11%, against a bar of 3.5% and 22% for predicting no change", "least_change_taken_as_resolved": "13%"}, "mean bond length": {"bar": "missed, with an error in a change of 2.7% among films, against a bar of 2% and 22% for predicting no change", "least_change_taken_as_resolved": "4%"}, "mean coordination number": {"bar": "missed, with an error in a change of 13% (15% among films), against a bar of 10% and 69% for predicting no change", "least_change_taken_as_resolved": "17%"}}, "failed": {"Tauc gap, between like materials": "an error in a change of 29%, against a bar of 9% and 24% for predicting no change"}}, "atoms_in_the_cell": {"Ge": 46, "Te": 54}, "density_g_per_cm3": 5.605, "youngs_modulus_gpa": 29.792, "mean_coordination": 3.02, "mean_bond_length_angstrom": 2.741, "formation_energy_ev_per_atom": 0.066, "refractive_index": 4.777, "bulk_modulus_gpa": 24.142, "shear_modulus_gpa": 11.508, "hse06_gap_between_levels_at_gamma_ev": 0.302, "failures": ["It gave no response to a field. Its gap in r²SCAN is under 0.25 eV, which is too narrow for a finite field."], "structure_from_the_learned_potential": {"cubic_cell_side_angstrom": 14.399, "positions_angstrom": {"Ge": [[1.053, 1.01, 5.597], [6.458, 11.472, 3.857], [0.794, 12.451, 2.296], [5.24, 6.497, 13.561], [9.376, 3.182, 14.241], [8.922, 4.439, 3.802], [13.734, 1.698, 9.074], [7.09, 4.731, 8.189], [1.576, 9.846, 13.174], [8.73, 8.515, 9.951], [5.801, 5.938, 3.257], [12.055, 11.037, 11.679], [12.933, 5.235, 0.835], [8.466, 10.14, 4.327], [4.798, 3.809, 2.215], [14.033, 7.164, 4.803], [9.106, 3.049, 7.87], [3.036, 13.052, 13.935], [8.386, 14.183, 11.123], [12.346, 10.698, 4.736], [3.492, 0.412, 9.691], [2.302, 6.352, 1.996], [3.017, 2.049, 11.519], [9.826, 6.907, 14.087], [4.866, 14.137, 2.455], [12.779, 8.84, 1.307], [1.289, 4.278, 3.138], [5.089, 9.99, 7.064], [2.66, 8.447, 9.827], [5.152, 1.811, 13.294], [8.232, 0.826, 4.634], [7.284, 13.85, 8.771], [12.275, 3.053, 4.218], [8.016, 7.939, 1.432], [9.777, 13.244, 2.49], [1.396, 10.802, 5.888], [7.026, 11.482, 7.796], [4.954, 5.546, 7.003], [13.307, 7.078, 11.635], [3.469, 4.066, 10.168], [14.146, 14.342, 12.806], [4.19, 12.498, 10.42], [10.637, 0.773, 10.929], [13.047, 8.796, 8.106], [10.636, 13.18, 0.079], [0.341, 5.404, 8.509]], "Te": [[5.393, 13.575, 12.956], [10.601, 4.328, 6.039], [11.46, 4.769, 13.138], [11.698, 8.13, 5.767], [5.105, 7.717, 8.591], [10.785, 10.062, 9.452], [12.217, 6.347, 9.284], [13.538, 11.54, 7.1], [7.57, 5.229, 0.694], [14.335, 9.459, 10.719], [3.292, 4.609, 0.105], [7.401, 2.142, 11.849], [3.096, 2.502, 3.735], [0.366, 2.418, 11.505], [13.934, 2.963, 1.598], [9.113, 12.079, 12.605], [6.684, 12.281, 1.442], [4.478, 9.908, 4.497], [5.841, 5.053, 10.661], [6.382, 1.818, 1.49], [5.22, 7.96, 1.49], [11.584, 6.538, 2.579], [10.746, 3.218, 10.01], [5.487, 1.323, 8.265], [1.77, 12.313, 11.733], [6.915, 10.416, 10.18], [0.197, 9.88, 3.397], [12.659, 0.624, 5.491], [3.746, 6.44, 4.872], [13.016, 12.006, 0.105], [9.265, 0.423, 7.265], [11.56, 8.745, 13.1], [8.654, 6.908, 7.862], [8.105, 7.144, 12.06], [10.114, 10.504, 2.35], [10.127, 2.418, 2.39], [6.864, 3.156, 5.051], [1.324, 0.035, 8.183], [2.994, 11.041, 1.128], [8.109, 7.547, 4.142], [14.385, 4.409, 5.425], [0.365, 7.083, 0.228], [3.93, 8.986, 12.245], [1.752, 5.97, 10.848], [11.451, 1.107, 13.475], [2.149, 13.143, 4.616], [12.589, 13.635, 3.034], [12.529, 13.773, 9.904], [1.109, 7.693, 7.154], [3.098, 3.816, 7.602], [3.059, 11.139, 8.223], [1.63, 0.588, 0.478], [5.942, 13.756, 5.058], [9.362, 10.933, 6.619]]}}, "structure_relaxed_by_dft": {"cubic_cell_side_angstrom": 14.473, "positions_angstrom": {"Ge": [[1.035, 0.957, 5.638], [6.618, 11.48, 3.799], [0.795, 12.444, 2.307], [5.101, 6.449, 13.642], [9.358, 3.223, 14.344], [8.836, 4.433, 3.821], [13.734, 1.782, 9.165], [7.203, 4.79, 8.255], [1.591, 9.934, 13.201], [8.814, 8.579, 10.072], [5.811, 6.056, 3.193], [11.916, 11.247, 11.723], [13.002, 5.232, 0.907], [8.613, 10.167, 4.402], [4.873, 3.76, 2.319], [14.145, 7.062, 4.812], [9.115, 3.014, 7.908], [2.986, 13.081, 14.065], [8.237, 14.284, 11.228], [12.449, 10.653, 4.845], [3.486, 0.414, 9.73], [2.269, 6.343, 2.164], [3.004, 2.129, 11.48], [10.014, 7.092, 14.246], [5.032, 14.033, 2.23], [12.899, 8.75, 1.465], [1.284, 4.223, 3.26], [5.173, 10.077, 7.009], [2.714, 8.587, 9.858], [4.888, 1.898, 13.4], [8.227, 0.807, 4.63], [7.213, 13.93, 8.797], [12.275, 3.044, 4.224], [7.98, 7.981, 1.421], [9.954, 13.264, 2.487], [1.53, 10.816, 6.005], [7.094, 11.535, 7.84], [5.059, 5.556, 6.973], [13.551, 7.11, 11.673], [3.558, 4.16, 10.19], [14.246, 0.003, 12.981], [4.205, 12.622, 10.62], [10.516, 0.828, 10.998], [13.283, 8.822, 8.164], [10.692, 13.277, 0.024], [0.516, 5.447, 8.599]], "Te": [[5.33, 13.706, 13.098], [10.524, 4.321, 6.023], [11.423, 4.843, 13.321], [11.84, 8.125, 5.861], [5.172, 7.735, 8.509], [10.908, 10.06, 9.498], [12.462, 6.341, 9.337], [13.753, 11.534, 7.281], [7.547, 5.318, 0.604], [0.025, 9.474, 10.708], [3.222, 4.602, 0.242], [6.998, 2.279, 11.698], [3.094, 2.418, 3.799], [0.397, 2.568, 11.567], [13.998, 2.95, 1.663], [9.235, 12.082, 12.586], [6.844, 12.159, 1.328], [4.559, 9.992, 4.416], [5.952, 5.12, 10.731], [6.492, 1.782, 1.411], [5.128, 8.022, 1.407], [11.744, 6.503, 2.791], [10.632, 3.281, 10.103], [5.365, 1.247, 8.086], [1.687, 12.409, 11.818], [6.948, 10.424, 10.215], [0.178, 9.885, 3.373], [12.725, 0.566, 5.416], [3.761, 6.448, 4.871], [13.12, 12.197, 14.469], [9.231, 0.371, 7.276], [11.799, 8.822, 13.152], [8.793, 6.997, 7.967], [8.217, 7.316, 12.27], [10.365, 10.528, 2.446], [10.039, 2.389, 2.38], [6.833, 3.084, 5.091], [1.239, 0.053, 8.27], [2.945, 10.995, 1.116], [8.087, 7.566, 4.204], [14.355, 4.375, 5.53], [0.396, 7.063, 0.273], [3.989, 9.065, 12.343], [1.923, 6.112, 10.916], [11.439, 1.185, 13.507], [2.145, 13.156, 4.64], [12.678, 13.896, 2.773], [12.472, 13.946, 9.95], [1.178, 7.72, 7.207], [3.148, 3.85, 7.629], [3.187, 11.331, 8.165], [1.658, 0.609, 0.529], [5.935, 13.741, 4.925], [9.454, 11.13, 6.681]]}}, "run_times": ["melt and quench on a learned NEP in LAMMPS, and an anneal on PET-MAD-S 1.6, 6 runs (100 atoms): 828 to 1,325 s each on 4 vCPUs (AMD EPYC).", "r²SCAN+rVV10 relaxation in VASP, 5 runs (100 atoms): 402 to 1,744 s each on 16 vCPUs (AMD EPYC).", "r²SCAN response to a field in VASP, with no result, 3 runs: 68 to 81 s each on 16 vCPUs (AMD EPYC).", "r²SCAN+rVV10 elastic constants in VASP, 4 runs (100 atoms): 720 to 1,239 s each on 16 vCPUs (AMD EPYC).", "HSE06 levels in VASP, 4 runs (100 atoms): 169 to 443 s each on 16 vCPUs (AMD EPYC, Intel Xeon).", "r²SCAN optical spectrum in VASP, 4 runs (100 atoms): 321 to 734 s each on 16 vCPUs (AMD EPYC, Intel Xeon).", "r²SCAN response to a field in VASP (100 atoms): 4,900 s on 16 vCPUs (AMD EPYC).", "r²SCAN+rVV10 force constants in VASP (100 atoms): 668 s on 16 vCPUs (AMD EPYC).", "r²SCAN+rVV10 elastic constants in VASP, with no result: 388 s on 16 vCPUs (AMD EPYC)."]}